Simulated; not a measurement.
{"step": "WCl5* + Zn* → WCl4* + ZnCl*", "face": "W(110)", "about": "Part of a network of reactions for the thermal atomic layer deposition of W on itself. The slab was cut from the crystal at rev-vdW-DF2's lattice (a = 3.172 Å), and is 6.7 Å thick, with its lowest 50% of atoms held. In rev-vdW-DF2's tests of this slab with Cl, CO and an adatom, a finer k-mesh than the energies' moved an energy of adsorption by up to 0.04 eV (2.1%), a wider cell (where the site was the same) by 0.010 eV (0.5%), and more held layers by 0.02 eV (0.8%), where the percentages are of those energies' mean size.", "method": "Plane-wave PAW DFT in our DFT code. rev-vdW-DF2 made the structures and vibrations, from starts that learned potentials proposed, and r²SCAN+rVV10, optB88-vdW and RPBE are single points on those structures. optB88-vdW is close kin to rev-vdW-DF2, so their agreement shows little, and RPBE has no dispersion, so it binds large fragments too weakly. A star marks what is adsorbed. Each fragment is alone in its cell on a clean face, where a film that grows is crowded and rough. Energies are electronic, with no zero-point energy unless they say so. The slab is W64, with its lowest 32 atoms held, in a cell of 1.14 nm² by 25 Å, with a dipole correction. Its k-mesh is 3×3 for structures and 3×3 for energies, which are extrapolated from a Gaussian smearing of 0.2 eV. Each energy had a search for lower electronic states. rev-vdW-DF2's also tested for a magnet, and the other methods have spin only where it found one. Wavenumbers are with the slab held still, so by the reduced mass the stretch of a bond to one of its atoms is too low, by up to about half where that atom is much the lighter. Reactants and products are each at their lowest found, and apart, from runs that aren't among those timed here. For a metal complex that any cycle doses, a whole silane, H2, O2, O3 and N2O, that is only among the forms in which it lands from the gas. Atoms count as bonded within 1.22 times the sum of their covalent radii plus 0.1 Å, and hollows of different stacking aren't told apart.", "search": "The learned potential PET-MAD began 36 scans and 80 guesses with the bonds half made, and refined the lowest, which it also tried at 24 other places. Another learned potential climbed from 32 copies of the lowest tops. DFT tried 1 of the lowest paths, and a lower one may exist. Moves between sites and conformers are taken to be faster than the step. One calculator jumped between all these structures, which is the likely cause of any warning on its trajectory's energy.", "known_errors": ["Against 15 barriers of small molecules on Ru, Rh, Ir and NiAl, derived from measurements (three are those of functionals that match molecular beams, one of them RPBE), the mean absolute error was 0.41 eV (46% of the mean size) in rev-vdW-DF2, 0.50 (55%) in r²SCAN+rVV10, 0.35 (39%) in optB88-vdW and 0.16 (18%) in RPBE. On average rev-vdW-DF2 put the 7 from the gas 0.56 eV (77%) too low, the 5 splittings on the surface 0.29 eV (31%) too low and the 3 recombinations 0.28 eV (22%) too high. In rev-vdW-DF2, 29 differences between them of over 0.2 eV (0.87 on average) were 58% off, and 86% had the right sign. So rev-vdW-DF2 missed our pass mark (0.2 eV and 25%, with differences under 50% off and 85% right in sign). RPBE met it. Trends between faces are barely tested. No measured case had a halogen, a precursor or a large ligand, or was on Mo or a silicide.", "In all 26 whole reactions that were checked against tabulated enthalpies (of metal halides, carbonyls and RuO₄), all four methods put the way from the gaseous precursor to the film too far uphill, by a mean 1.6 to 1.9 eV a molecule (47% to 57% of the mean size). Their spread doesn't show this error, and how it's shared among the steps is unknown.", "A random 162 steps were searched again on PET-MAD alone, about three times as hard and from another seed. In rev-vdW-DF2 its top was over 0.1 eV lower (about 14% of a typical barrier) in 24, and that much higher in 11. Only 10 of the lower ones were converged saddles that lead to the products, and those were at most 0.5 eV lower.", "As a test of the program alone, VASP made r²SCAN+rVV10 single points on the same structures for 1099 steps of smaller fragments without spin. Its barriers differed from our DFT code's by a mean 0.004 eV (0.6% of their mean size), and by at most 0.03."], "outcome": "On the lowest proposed path DFT couldn't converge this step's saddle, so the barrier is only an estimate, which may be too high or too low. The top is no stationary point: DFT relaxed it with its reacting coordinates held where PET-MAD's path was highest, and with springs on any other bond within the adsorbate that was about to part. ", "reaction_energy_eV": {"rev-vdW-DF2": -0.34, "r²SCAN+rVV10": -0.37, "optB88-vdW": -0.37, "RPBE": -0.31, "range": "0.06 eV, 17% of their mean size (0.03 eV without RPBE)", "signs": "agree"}, "in_rev-vdW-DF2": {"apart": {"WCl5*": "W to 4 W; Cl to 1 W (×2); Cl to 2 W (×2)", "Zn*": "Zn to 4 W", "WCl4*": "W to 4 W; Cl to 1 W (×3); Cl to 2 W", "ZnCl*": "Zn to 3 W; Cl to 1 W"}, "at_the_top": {"bonds_to_the_slab_Å": {"W1–W(s)": [2.62, 2.81, 3.04, 3.05], "Cl2–W(s)": [2.44], "Cl3–W(s)": [2.54, 2.57, 2.73], "Cl4–W(s)": [2.46], "Cl5–W(s)": [2.49], "Zn7–W(s)": [2.65, 2.69, 2.97]}, "own_bonds_Å": {"W1–Cl2": 2.47, "W1–Cl3": 2.96, "W1–Cl4": 2.43, "W1–Cl5": 2.4, "W1–Cl6": 2.37}, "bader_charge_e": -1.5, "bader_charges_e": {"W1": 1.15, "Cl2": -0.55, "Cl3": -0.6, "Cl4": -0.54, "Cl5": -0.52, "Cl6": -0.55, "Zn7": 0.09}, "work_function_eV": {"clean": 5.02, "with_it": 5.24}, "d_band_centre_of_the_bonded_atoms_when_clean_eV": 0.0, "largest_move_of_a_slab_atom_Å": 0.13, "wavenumbers_cm-1": "19 51 56 62 68 79 96 115 131 136 142 147 159 197 219 221 228 277 279 285 322", "structure_Å": "W1 0.00 0.00 2.21; Cl2 -1.97 1.45 2.54; Cl3 -1.05 -2.76 2.01; Cl4 2.02 -1.32 2.55; Cl5 1.27 2.00 2.53; Cl6 -0.39 -0.50 4.49; Zn7 -0.39 -5.68 2.18; W(s) -1.68 1.42 0.11; W(s) -0.86 -1.15 0.02; W(s) 1.06 1.51 0.09; W(s) 1.92 -1.08 0.10; W(s) 0.16 -3.74 0.00; W(s) -2.66 -3.71 0.03; W(s) 1.06 -6.32 0.01; W(s) -1.74 -6.33 0.00"}}, "run_times": ["a search for a fragment's poses with the learned potential PET-MAD (70 atoms): 899 s on 16 vCPUs (AMD EPYC).", "a search for a step's saddles with the learned potential PET-MAD (71 atoms): 2,548 s on 16 vCPUs (Intel Xeon).", "rev-vdW-DF2 search for a saddle and its ends in our DFT code, with the learned potential PET-MAD choosing the steps (71 atoms): 2,143 s on 16 vCPUs (Intel Xeon).", "rev-vdW-DF2 relaxation of a slab in our DFT code (64 atoms): 78 s on 16 vCPUs (Intel Xeon).", "rev-vdW-DF2 single point on a slab in our DFT code, with a search for lower electronic states, 3 runs (64 to 71 atoms): 122 to 470 s each on 16 vCPUs (AMD EPYC, Intel Xeon).", "r²SCAN+rVV10 single point on a slab in our DFT code, with a search for lower electronic states, 2 runs (64 to 71 atoms): 151 to 190 s each on 16 vCPUs (AMD EPYC).", "optB88-vdW single point on a slab in our DFT code, with a search for lower electronic states, 2 runs (64 to 71 atoms): 45 to 66 s each on 16 vCPUs (AMD EPYC).", "RPBE single point on a slab in our DFT code, with a search for lower electronic states, 2 runs (64 to 71 atoms): 29 to 34 s each on 16 vCPUs (AMD EPYC).", "searches for saddles and their ends with a learned potential, and not DFT (71 atoms): 21 s on one shared H100.", "rev-vdW-DF2 force constants of an adsorbate by finite differences in our DFT code, 2 runs (71 atoms): 495 to 658 s each on 16 vCPUs (AMD EPYC)."]}